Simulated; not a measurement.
{"formula": "CoIrZnGe", "space_group": "F-43m", "property": "altermagnetism and spin splitting", "method": {"name": "r²SCAN", "program": "dft", "known_error": "Its classing of a given order agreed with a second analysis for all 137 antiferromagnets in our tests, so it is as sure as the calculated order and structure."}, "notes": ["The values leave out spin–orbit coupling.", "The remaining notes are on the crystal's structure and ground state.", "r²SCAN puts the magnetic metals Cr, Fe and Co too low in energy beside many of their compounds, so one that has been made can seem unstable, most of all where that element is among its competing phases.", "r²SCAN can give a metal moments that are too large, or that the real one lacks, and can choose the wrong order."], "values": {"is_altermagnet": false, "largest_spin_moment_within_a_sphere_μB": 1.3}, "structure": {"cell": {"a": 5.92}, "sites": [["Co", "4a", 0, 0, 0], ["Ir", "4b", 0.5, 0.5, 0.5], ["Zn", "4c", 0.25, 0.25, 0.25], ["Ge", "4d", 0.75, 0.75, 0.75]], "relaxed_in": "r²SCAN", "starting_structure": "a calculated one from the Open Quantum Materials Database"}, "ground_state": {"method": "r²SCAN", "program": "dft", "energy_above_hull_meV_per_atom": 96, "magnetic_order": "antiferromagnetic"}, "notes_on_the_results": {"notes": ["In the calculated order, spins are opposed in 2/3 of the Co–Co pairs at 4.19 Å and in none at 5.92 Å. The real crystal's pattern can be another.", "It isn't an altermagnet, since a translation takes one spin's atoms to the other's, which makes the two spins' bands the same at every k-point. None of the orders that were searched is one."]}}